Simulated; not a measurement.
{"formula": "HfZrSi2", "space_group": "Amm2", "property": "optical response and colour of a metal", "method": {"name": "r²SCAN", "program": "dft", "known_error": "In our tests on 21 metals, its reflectance near 633 nm missed the measured one by 4 percentage points in the median, but by 19 to 28 in copper, TiN and AuAl₂, and in an earlier test by 38 in VN."}, "notes": ["The spectrum is that of independent particles, without local fields or spin–orbit coupling. The free electrons' damping isn't calculated, but taken as 0.1 eV. The transitions between bands are smeared by 0.1 eV, and their lifetimes, which would smooth peaks and dips, are left out.", "A reflectance is a flat surface's at normal incidence, and the colour is that of its mirror reflection in daylight. They and ε are means over polarisations. The film is free-standing and has that mean ε, and the sunlight is AM1.5G. The sphere is far smaller than the wavelength, and a value for a range is a mean over photon energy.", "The lowest plasmon is taken as the first energy at which ε₁ rises through zero with an ε₂ under 2, or under 5 if that zero is sharp. The strongest peak of energy loss can lie far higher. Over 8 eV ε₁ often grazes zero, so the plasmon can be many eV wide, and another zero could have counted. Its energy hasn't been tested against measurement."], "values": {"unscreened_plasma_energy_of_free_electrons_eV": 3.74, "least_unscreened_plasma_energy_over_polarisations_eV": 3.49, "polarisation_of_plasmon_and_onset": "along a", "lowest_plasmon_eV": 18.76, "interband_onset_eV": null, "reflectance_percent": {"450 nm": 45, "550 nm": 46, "633 nm": 51, "650 nm": 51}, "permittivity_at_633_nm": {"ε1": 1.3, "ε2": 18}, "interband_ε2": {"0.5 eV": 53, "0.75 eV": 47, "1 eV": 38, "1.25 eV": 29, "1.5 eV": 23, "2 eV": 17, "3 eV": 15, "5 eV": 12}, "colour_CIELAB": {"L*": 74, "a*": 2, "b*": 2, "C*": 3}, "sunlight_absorbed_by_an_opaque_piece_percent": 45, "daylight_through_a_10_nm_film_percent": 28, "width_of_hyperbolic_range_eV": 0.0, "absorption_of_a_small_sphere_in_water_um2_per_um3": {"400 to 700 nm": 14, "700 to 1350 nm": 5.4}, "mean_interband_ε2_from_800_to_2500_nm": 37}, "structure": {"cell": {"a": 3.743, "b": 3.732, "c": 9.871}, "sites": [["Hf", "2a", 0, 0, 0], ["Zr", "2b", 0.5, 0, 0.2911], ["Si", "2a", 0, 0, 0.7235], ["Si", "2b", 0.5, 0, 0.5668]], "relaxed_in": "r²SCAN", "starting_structure": "a calculated one from the Alexandria database"}, "ground_state": {"method": "r²SCAN", "program": "dft", "energy_above_hull_meV_per_atom": 3, "magnetic_order": "none"}, "notes_on_the_results": {"notes": ["The free electrons' plasma energy is 3.74 eV (4.1 along a, 3.5 along b and 3.6 along c). The plasmon is given for light polarised along a, where the crystal conducts best. That polarisation's ε₁ first rises through zero at 1.74 eV, but with an ε₂ of 19 that is too damped to count as a plasmon. The lowest zero that is sharp, or has little loss, is the plasmon at 18.76 eV.", "For light polarised along a, the ε₂ of the transitions between bands is already over 1 at 0.3 eV, the lowest energy that is looked at, so no onset is given. A clear window, in which it stays under 1 just above the plasmon, is looked for only where the plasmon lies under 5 eV.", "At 633 nm, depending on the polarisation, it reflects 49% along a, 49% along b and 53% along c, a contrast of 4 points.", "The absorption of a small sphere of it in water has no strong, clear peak between 0.5 and 5 eV, but rises to 42 μm² per μm³ by 5 eV. The sphere's plasmon needs ε₁ near −3.5 and a small ε₂.", "From 0.47 eV to 1.81 eV, ε₁ is negative for one polarisation and positive for another, and that is the widest of several such stretches. But to count as hyperbolic it has to be larger in size than ε₂ in both, and no such range is 0.05 eV wide. Within that stretch it comes nearest at 0.80 eV, where ε is −16 + 49i along a, −2.1 + 54i along b and 12 + 40i along c."]}, "run_times": {"this_property": ["r²SCAN single point with independent-particle optics (4 atoms, 864 k-points, 32 empty bands, k·p interpolation between the k-points): 15 min on 4 vCPUs (AMD EPYC)."]}}